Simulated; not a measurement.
{"formula": "La6AsSe2S3", "space_group": "C2/m", "property": "orbital make-up of the electronic states", "method": {"name": "r²SCAN+rVV10, with Löwdin's projections of the states", "program": "our DFT code", "known_error": "In our tests on 61 crystals, our DFT code and VASP agreed within 0.05 eV on a centre and 1 point on a share nine times in ten, but another choice of orbitals often changes a share by 10 to 60% of itself, and typically moves a centre by 0.1 eV, or by 0.3 for an early metal's d and 0.7 for a metal's p."}, "notes": ["Our DFT code projects the states on free atoms' orbitals, made orthogonal by Löwdin's method, and our own script averages over energy, so counts and shares are approximate.", "A shell's centre is the mean energy of the middle 80% of its filled states, over all its element's atoms, and its marks are the means around their 10% and 90% points. Its count includes its share of the bonds, so a formally empty shell has one too.", "Energies are from the Fermi level, and states are counted down to −12 eV, or −17 for La 5d, As 4s, As 4p, Se 4p and S 3p. A shell may have gaps between its marks, so its centre is a mean and needn't be a level. Weight in a distant band can pull a mark far out, and the centre too.", "Densities of states are of both spins, and are converged to about 5%, except beside narrow peaks and in dips. Those at the Fermi level are averaged over about 0.1 eV, so beside a steep edge they take in its tail.", "The rest of the states lies in shells that aren't named, such as most elements' outer s, or in no orbital, as between the atoms. Most metals' empty p shells aren't projected on, so their neighbours' counts and shares take in part of that weight.", "The d shell of La is wide enough to take in part of the neighbours' states, so its weight in the filled states and at the Fermi level can be too high.", "The f shell of La is empty in the free atom, so its count is mixed in from other states, and its weight in the filled states and at the Fermi level depends much on the projection.", "These states are calculated without spin–orbit coupling, which would split Se 4p."], "values": {"filled_shells": {"La 5d": {"electrons_per_atom": 2.1, "centre_eV": null, "lower_mark_eV": null, "upper_mark_eV": -0.3}, "La 4f": {"electrons_per_atom": 0.2, "centre_eV": -2.39, "lower_mark_eV": -4.9, "upper_mark_eV": -0.1}, "As 4s": {"electrons_per_atom": 1.4, "centre_eV": -10.59, "lower_mark_eV": -10.6, "upper_mark_eV": -10.5}, "As 4p": {"electrons_per_atom": 3.7, "centre_eV": -2.64, "lower_mark_eV": -3.3, "upper_mark_eV": -2.3}, "Se 4p": {"electrons_per_atom": 4.5, "centre_eV": -4.29, "lower_mark_eV": -5.3, "upper_mark_eV": -3.8}, "S 3p": {"electrons_per_atom": 4.5, "centre_eV": -4.69, "lower_mark_eV": -5.3, "upper_mark_eV": -3.9}}, "states_at_the_fermi_level_per_eV_per_atom": 0.49, "mean_states_per_eV_per_atom_in_ranges_from_the_fermi_level": {"−1.5 to 0 eV": 0.27, "−0.3 to 0 eV": 0.41, "0 to 0.3 eV": 0.54, "0 to 1.5 eV": 0.93}, "shares_at_the_fermi_level_percent": {"La 5d": 72, "La 4f": 17, "S 3p": 3, "Se 4p": 2, "As 4p": 2, "the rest": 5}, "states_at_the_fermi_level_per_eV_per_atom_of_its_element": {"La 5d": 0.7, "La 4f": 0.16, "As 4s": 0.001, "As 4p": 0.11, "Se 4p": 0.063, "S 3p": 0.049}}, "structure": {"cell": {"a": 18.461, "b": 4.235, "c": 8.475, "beta": 103.35}, "sites": [["La", "4i", 0.1622, 0, 0.592], ["La", "4i", 0.1677, 0, 0.0733], ["La", "4i", 0.497, 0, 0.2521], ["As", "2a", 0, 0, 0], ["Se", "4i", 0.3322, 0, 0.665], ["S", "2c", 0, 0, 0.5], ["S", "4i", 0.333, 0, 0.1672]], "relaxed_in": "r²SCAN+rVV10", "starting_structure": "a calculated one from the Alexandria database"}, "ground_state": {"method": "r²SCAN+rVV10", "program": "our DFT code", "energy_above_hull_meV_per_atom": 9, "magnetic_order": "none"}, "notes_on_the_results": {"notes": ["Part of La 5d lies far down, among the s bands, which pull its lower mark down to −9.3 eV, and can pull its centre too, which comes out at −3.29 eV, so neither is given as a value.", "Within 1.5 eV of the Fermi level the density of states, per eV and atom and averaged over about 0.1 eV, is highest (3.07) at the upper end of that range. Within 1.5 eV of the Fermi level it is lowest (0.075) at the lower end of that range."]}, "run_times": {"this_property": ["Our DFT code, r²SCAN+rVV10 single point with density of states (12 atoms, 405 k-points, 2,048-point k-mesh for the density of states): 1.9 min on 16 vCPUs (AMD EPYC)."]}}